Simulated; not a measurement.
{"formula": "CrS2", "space_group": "P-3m1", "property": "orbital make-up of the electronic states", "method": {"name": "r²SCAN+rVV10, with Löwdin's projections of the states", "program": "our DFT code", "known_error": "In our tests on 61 crystals, our DFT code and VASP agreed within 0.05 eV on a centre and 1 point on a share nine times in ten, but another choice of orbitals often changes a share by 10 to 60% of itself, and typically moves a centre by 0.1 eV, or by 0.3 for an early metal's d and 0.7 for a metal's p."}, "notes": ["Our DFT code projects the states on free atoms' orbitals, made orthogonal by Löwdin's method, and our own script averages over energy, so counts and shares are approximate.", "A shell's centre is the mean energy of the middle 80% of its filled states, over all its element's atoms, and its marks are the means around their 10% and 90% points. Its count includes its share of the bonds, so a formally empty shell has one too.", "Energies are from the Fermi level, and states are counted down to −17 eV. A shell may have gaps between its marks, so its centre is a mean and needn't be a level. Weight in a distant band can pull a mark far out, and the centre too.", "Densities of states are of both spins, and are converged to about 5%, except beside narrow peaks and in dips. Those at the Fermi level are averaged over about 0.1 eV, so beside a steep edge they take in its tail.", "The rest of the states lies in shells that aren't named, such as most elements' outer s, or in no orbital, as between the atoms. Most metals' empty p shells aren't projected on, so their neighbours' counts and shares take in part of that weight.", "The remaining notes are on the crystal's structure and ground state.", "Without a U, r²SCAN+rVV10 can turn an insulating sulfide or selenide with moments into a metal, as r²SCAN did GaV₄S₈ in our tests, though most such metals had no gap in HSE06 either.", "r²SCAN+rVV10 can give a metal moments that are too large, or that the real one lacks, and can choose the wrong order."], "structure": {"cell": {"a": 3.35, "c": 5.318}, "sites": [["Cr", "1a", 0, 0, 0], ["S", "2d", "1/3", "2/3", 0.2515]], "relaxed_in": "r²SCAN+rVV10", "starting_structure": "a calculated one from the Materials Project"}, "values": {"filled_shells": {"Cr 3d": {"electrons_per_atom": 4.8, "centre_eV": -2.29, "lower_mark_eV": -6.0, "upper_mark_eV": -0.5}, "S 3p": {"electrons_per_atom": 4.4, "centre_eV": -2.91, "lower_mark_eV": -5.0, "upper_mark_eV": -0.8}}, "states_at_the_fermi_level_per_eV_per_atom": 0.52, "mean_states_per_eV_per_atom_in_ranges_from_the_fermi_level": {"−1.5 to 0 eV": 0.81, "−0.3 to 0 eV": 0.61, "0 to 0.3 eV": 0.45, "0 to 1.5 eV": 0.22}, "shares_at_the_fermi_level_percent": {"S 3p": 56, "Cr 3d": 40, "the rest": 4}, "states_at_the_fermi_level_per_eV_per_atom_of_its_element": {"Cr 3d": 0.63, "S 3p": 0.44}}, "ground_state": {"method": "r²SCAN+rVV10", "program": "our DFT code", "energy_above_hull_meV_per_atom": 120, "magnetic_order": "ferromagnetic"}, "notes_on_the_results": {"notes": ["Within 1.5 eV of the Fermi level the density of states, per eV and atom and averaged over about 0.1 eV, is highest (1.21) at −0.90 eV. Unaveraged, it is under 0.002, as in a gap or a very light band, from about +1.03 to +1.48 eV."]}, "run_times": {"this_property": ["Our DFT code, r²SCAN+rVV10 single point with density of states (3 atoms, 1,008 k-points, 6,877-point k-mesh for the density of states, spin-polarised): 11 s on 16 vCPUs (AMD EPYC)."]}}